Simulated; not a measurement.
{"formula": "NaCdAs", "space_group": "Pnma", "property": "electric field gradients and quadrupole couplings", "method": {"name": "r²SCAN", "program": "dft", "known_error": "In our tests on 74 crystals, 83 quadrupole couplings of various elements lay typically 10% from the measured ones, and within 25% four times in five, though small ones can be far off."}, "notes": ["The gradients are for atoms at rest. Vzz is the tensor's principal value of largest size. A coupling is the size of eQVzz/h, for the isotope's tabulated quadrupole moment Q (Stone, IAEA, INDC(NDS)-0833, 2021)."], "caution": "Some of these results are doubtful; see the notes after them.", "structure": {"cell": {"a": 7.549, "b": 4.461, "c": 8.071}, "sites": [["Na", "4c", 0.018, 0.25, 0.1741], ["Cd", "4c", 0.1507, 0.25, 0.5749], ["As", "4c", 0.2782, 0.25, 0.8912]], "relaxed_in": "r²SCAN", "starting_structure": "a measured one from the Crystallography Open Database"}, "values": {"sites": {"Na": {"Vzz_1e21_V_per_m2": 0.19, "asymmetry": 0.58, "isotope": "23Na", "quadrupole_coupling_size_MHz": 0.479, "highest_NQR_line_MHz": 0.252}, "Cd": {"Vzz_1e21_V_per_m2": -2.39, "asymmetry": 0.88}, "As": {"Vzz_1e21_V_per_m2": -7.1, "asymmetry": 0.67, "Vzz_axis": "at 82° to its shortest bond (to Cd)", "isotope": "75As", "quadrupole_coupling_size_MHz": 53.4, "highest_NQR_line_MHz": 28.6}}}, "ground_state": {"method": "r²SCAN", "program": "dft", "energy_above_hull_meV_per_atom": 0, "magnetic_order": "none"}, "notes_on_the_results": {"notes": ["By Löwdin's projections, As's p orbital along the axis of Vzz holds 1.62 electrons, and the two across it 1.54 each on average. These counts move charge from anions to cations, so they compare only between sites with like neighbours, and to about 0.03 electron. In our tests an imbalance of under 0.2 electron followed the gradient poorly.", "Where the asymmetry is near 1, Vzz's sign and axis say little.", "The remaining notes are on the crystal's structure and ground state.", "Learned potentials relaxed some other structures of this formula and put them higher, and DFT didn't calculate them, so one may still be lower.", "In r²SCAN, a gap as narrow as this crystal's is often half the real one, or less."]}, "run_times": {"this_property": ["r²SCAN single point with electric field gradients (12 atoms, 672 k-points): 15 s on 16 vCPUs (AMD EPYC).", "r²SCAN single point with electric field gradients (12 atoms, 320 k-points): 30 s on 4 vCPUs (AMD EPYC).", "r²SCAN single point (12 atoms, 320 k-points): 43 s on 4 vCPUs (AMD EPYC).", "Together these used 8.9 vCPU-minutes."]}}